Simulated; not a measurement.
{"formula": "K2FeCl2F2", "space_group": "C2/m", "property": "effective masses", "method": {"name": "r²SCAN+U without spin–orbit coupling or phonons, as the bare bands' conductivity masses, averaged over each edge's carriers at 300 K", "program": "The DFT code and BoltzTraP2 26.3.1"}, "notes": ["A carrier's mass is the harmonic mean over directions.", "The distance to the next band is the least at one k-point, among the states within 0.1 eV of the edge.", "A density-of-states mass is that of one band with both spins which would hold as many carriers.", "The moments are held in their order, which a real crystal may have lost at 300 K. Another order, even of nearly the same energy, can halve or double a heavy mass.", "Values are capped at 50 mₑ. A heavier mass is only rough, and the interpolation's noise can make it far too light.", "These masses can depend strongly on the U, and with the same U two codes differed by a quarter in one of our tests. Real carriers in such a crystal may hop as small polarons, which are left out.", "Coordinates of k are in the reciprocal axes of the conventional cell.", "The remaining notes are on the crystal's structure and ground state.", "In our tests on five chlorides and bromides, the gap in r²SCAN with a U was up to 1.5 eV too narrow. We have tested no fluoride, whose gap may be several eV too narrow.", "r²SCAN+U can choose the wrong magnetic order, or give one to a crystal that really has none."], "caution": "Some of these results are doubtful; see the notes after them.", "values": {"electron_mass_mₑ": 1.4, "electron_masses_by_direction_mₑ": {"along b": 0.85, "at 4° from c": 1.4, "at 4° from the normal to the bc plane": 4.5}, "electron_density_of_states_mass_mₑ": 0.85, "effective_density_of_conduction_states_at_300_K_per_cm3": 2e+19, "conduction_bottom_at": "Γ", "distance_to_the_next_conduction_band_of_its_spin_eV": 0.12, "distance_to_the_conduction_bottom_of_the_other_spin_eV": 0.37, "hole_mass_mₑ": 27, "hole_masses_by_direction_mₑ": {"along b": 9.5, "along c": "over 50", "normal to the bc plane": "over 50"}, "hole_density_of_states_mass_mₑ": 20, "effective_density_of_valence_states_at_300_K_per_cm3": 2.3e+21, "valence_top_at": "zone-boundary point k = (0.5, 0.5, −0.5)", "distance_to_the_next_valence_band_of_its_spin_eV": 1.85, "distance_to_the_valence_top_of_the_other_spin_eV": 0.89}, "structure": {"cell": {"a": 12.4, "b": 3.874, "c": 7.106, "beta": 120.91}, "sites": [["K", "4i", 0.18, 0, 0.7128], ["Fe", "2a", 0, 0, 0], ["Cl", "4i", 0.4507, 0, 0.7152], ["F", "4i", 0.1722, 0, 0.0742]], "relaxed_in": "r²SCAN+U (U = 2.5 eV on Fe)", "starting_structure": "a calculated one from the Alexandria database"}, "ground_state": {"method": "r²SCAN+U", "program": "dft", "energy_above_hull_meV_per_atom": 0, "magnetic_order": "ferromagnetic", "kind_of_order_is_decided_in_this_method": false}, "notes_on_the_results": {"notes": ["Holes, whose edge lies at the zone-boundary point k = (0.5, 0.5, −0.5): 9.48 mₑ along b, 150 along c and 48000 normal to the bc plane, with a harmonic mean of 26.8. Their density-of-states mass, that of one band with both spins which would hold as many carriers as all their valleys do, is 20.1 mₑ. At the edge's own wavevector, the next band of its spin lies 2.14 eV lower. Among the states within 0.1 eV of the edge, that vertical distance falls to about 1.85 eV. The other spin's edge lies about 0.89 eV lower.", "The remaining notes are on the crystal's structure and ground state.", "The magnetic order is undecided, since the lowest states are too close to rank with confidence.", "The gap depends on the order: in r²SCAN+U and on the same k-points, another state, with opposed spins and no net moment, has a gap that is 0.09 eV wider."], "on_the_method": {"known_error": "We have no test on magnets or on bands as narrow as its holes', whose masses depend strongly on the functional and the U, and whose real carriers often hop as small polarons."}}, "run_times": {"this_property": ["r²SCAN+U single point with band energies, 6 runs (7 atoms, 300 k-points, spin-polarised): from 16 s (bands at 112 k-points) to 53 s (bands at 320 k-points) on 16 vCPUs (Intel Xeon), summing to 2.7 min.", "BoltzTraP2, band interpolation and Boltzmann transport (7 atoms, 5 bands, 526 irreducible k-points): 8 s on 4 vCPUs (Intel Xeon).", "Together these used 43 vCPU-minutes."]}}